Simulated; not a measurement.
{"subject": "a clean grain boundary", "material": "MgO (rock salt)", "boundary": "Σ35 (513)[11-2] symmetric tilt boundary", "method": "Plane-wave PAW DFT in our DFT code, at 0 K, without vibrations or spin–orbit coupling. The cell is a periodic bicrystal of 86 atoms, with two equivalent boundaries about 16 Å apart. r²SCAN relaxed its atoms (to 0.01 eV/Å, from a shaken start in place of the program's test for saddles) and its third vector, with the other two held at r²SCAN's bulk lattice. The boundary's energy is the bicrystal's excess over the perfect crystal, on the same k-points in the plane. The work of separation is the energy to part one boundary into two faces in 2 times its repeat (as those in its own had no gap), so it has no plastic work and no larger reconstruction. The faces are as the cut leaves them, and may keep part of the boundary. r²SCAN relaxed the faces on a coarser mesh, and their energy is on one as fine as the bicrystal's. The values in HSE06 and PBEsol are single points on r²SCAN's structures, scaled evenly to each method's own bulk volume. The bicrystal's mesh has 15 k-points (11 in HSE06), a Gaussian smearing of 0.01 eV is extrapolated to none, and the smooth cutoff's middle is 540 eV in r²SCAN, 510 eV in HSE06 and 510 eV in PBEsol. The search for lower electronic states was on for these energies.", "search": "Potentials only proposed the structures. 424 trials, many with annealing, varied the grains' slide and the boundary's number of atoms, in repeats of up to 2 coincidence cells, at the crystal's own composition. Most ran on the learned potential NEP89, and the learned potential PET-MAD ranked the best. The first two searches, which were independent, ended on the same energy. r²SCAN relaxed 6 candidates, and this is the lowest that ended soundly, or the simplest within 0.003 J/m² plus 0.7% of it. The cut is the weakest that the potential found among 98 flat and wavy ones, with the two weakest compared in r²SCAN.", "lab_check": "Too few measurements could be compared to pass or fail our energies of oxides' boundaries. The mean error of r²SCAN was 0.83 J/m² for 2 loosely measured polycrystals, MgO and Al₂O₃ (45% of their size). Two or three ordered boundaries stood for each.", "our_tests": "These are of samples from all our crystals. Of 62 boundaries searched again, about three times as long and from other seeds, 4 fell by 3 to 5% in energy and no other by over 1%. In 30, grains 1.7 times as thick changed the energy by 1.3% on average (at most 6.5%), and the excess volume by 0.03 Å (10% of its mean). Relaxing 13 again, with no symmetry and the program's own tolerances and test for saddles, left 12 within 0.5%, while one grain of the other transformed. On six, VASP's r²SCAN was within 3% of our DFT code's in the work of separation, and in the energy within 4%, or 0.003 J/m² for a twin of 0.02.", "doubts": ["Its work of separation is an upper bound, as a larger repeat or a further search may find a weaker cut.", "Some of these results are doubtful; see the notes after them."], "geometry": {"relation": "The upper grain is the lower one turned by 180° about the boundary's normal.", "disorientation_deg": 34.0, "lower_grain's_directions": {"x": "[11-2]", "y": "[-5 13 4]"}, "r²SCAN_lattice_constants_A": [4.204, 4.204, 4.204], "in_series": ["symmetric tilt about [11-2], at 122.9° (the tilt angle, which is 0° on (1-10))"]}, "boundary_energy_J_m2": {"r²SCAN": 2.458, "HSE06": 2.386, "PBEsol": 2.325}, "r²SCAN_plain_faces": {"about": "r²SCAN relaxed the perfect crystal's slab, 14 Å thick or more and in its smallest repeat, at the flat cut on this plane that the potential found weakest. Where the grains' planes differ, it's the mean of their two slabs. Those faces may be polar, and then lie far above the reconstructed ones that a real crystal would have. The work to those faces is the work of that cleaving less the boundary's energy.", "work_of_cleaving_the_perfect_crystal_J_m2": 5.86, "work_of_separation_to_those_faces_J_m2": 3.4}, "r²SCAN_form": {"about": "A bond joins unlike atoms within 2.63 Å, so any between like atoms go uncounted. An atom is disturbed if its nearest shells, of twelve or more atoms, lie, as a root mean square, over a tenth of the shortest bond from their places in either grain. A hole's radius is the distance from its middle to the nearest nucleus. Counts are for one boundary.", "excess_volume_A3_per_A2": 0.72, "repeat_in_coincidence_cells": 1, "repeat's_area_A2": 26.1, "the_boundary's_plane_is": "no mirror or glide plane", "disturbed_atoms_per_nm2": 61.2, "net_bonds_missing_per_nm2": 23.0, "bonds_cut_in_separation_per_nm2": 21.0, "shortest_distances_A": {"bicrystal": {"Mg–Mg": 2.66, "Mg–O": 1.86, "O–O": 2.82}, "bulk": {"Mg–Mg": 2.97, "Mg–O": 2.1, "O–O": 2.97}}, "roomiest_hole's_radius_A": {"bicrystal": 2.25, "bulk": 1.82}}, "r²SCAN_sites": {"about": "The 12 most disturbed of the boundary's unlike sites, and then the bulk's.", "columns": ["element", "height_over_the_boundary_A", "in_each_repeat", "bonds", "shortest_bond_A", "mean_bond_A", "voronoi_volume_A3", "bader_charge_e"], "rows": [["Mg", -0.66, 1, 4, 1.86, 1.91, 10.4, 1.7], ["O", -0.78, 1, 5, 1.95, 2.03, 10.6, -1.73], ["Mg", -0.55, 1, 5, 2.02, 2.13, 11.1, 1.75], ["O", 0.8, 1, 5, 1.86, 2.02, 10.3, -1.73], ["O", -1.35, 1, 5, 1.89, 2.11, 11.6, -1.74], ["Mg", 1.09, 1, 5, 1.98, 2.07, 11.0, 1.74], ["O", 1.23, 1, 5, 2.06, 2.15, 12.6, -1.73], ["Mg", 1.96, 1, 5, 1.97, 2.06, 10.5, 1.73], ["Mg", -1.86, 1, 5, 2.01, 2.07, 11.3, 1.73], ["O", 2.25, 1, 5, 1.98, 2.04, 10.9, -1.72], ["O", -2.12, 1, 6, 1.94, 2.1, 9.3, -1.75], ["O", -2.84, 1, 5, 2.01, 2.06, 10.0, -1.74], ["Mg", "bulk", null, 6, 2.1, 2.1, 9.3, 1.74], ["O", "bulk", null, 6, 2.1, 2.1, 9.3, -1.74]]}, "band_edges_eV": {"about": "The bicrystal's levels are of its sampled k-points alone, which can miss their extremes by tenths of an eV, and a level within about 0.05 eV of an edge can't be told from it. The grains' edges are the perfect crystal's, aligned by the potentials at the atoms in their middles, and where the grains differ, the edge nearer to midgap is taken, and their offset alone narrows the cell's gap. A level beyond its edge, or a gap wider than the crystal's, comes from that sampling or the thin grains, and means only that no level was found in the gap there.", "r²SCAN": {"gap": 4.1, "the_perfect_crystal's_gap": 5.69, "highest_filled_level_over_the_valence_edge": 0.03, "lowest_empty_level_over_the_conduction_edge": -1.17, "upper_grain's_edges_over_the_lower's": 0.4}, "HSE06": {"gap": 4.99, "the_perfect_crystal's_gap": 6.55, "highest_filled_level_over_the_valence_edge": 0.01, "lowest_empty_level_over_the_conduction_edge": -1.15, "upper_grain's_edges_over_the_lower's": 0.4}, "PBEsol": {"gap": 3.31, "the_perfect_crystal's_gap": 4.62, "highest_filled_level_over_the_valence_edge": 0.02, "lowest_empty_level_over_the_conduction_edge": -0.92, "upper_grain's_edges_over_the_lower's": 0.36}}, "r²SCAN_other_forms": [{"repeat_in_coincidence_cells": 2, "boundary_energy_J_m2": 2.578, "excess_volume_A3_per_A2": 0.64}, {"repeat_in_coincidence_cells": 2, "boundary_energy_J_m2": 2.687, "excess_volume_A3_per_A2": 0.75}], "r²SCAN_structure": {"about": "The relaxed bicrystal, in Cartesian Å. One boundary lies at z = 16.00, and the other at about 0.", "cell": [[5.149, 0.0, 0.0], [-0.858, 5.077, 0.0], [-1.886, -1.601, 31.992]], "atoms": ["Mg 1.85 0.50 0.22", "Mg 4.65 1.92 0.33", "O 0.34 3.68 0.46", "O 2.92 2.23 1.03", "Mg 3.86 4.16 1.54", "O 0.37 0.97 1.79", "Mg 1.32 2.90 2.11", "O 2.19 4.71 2.52", "Mg 3.81 1.50 2.90", "O -0.43 3.40 3.23", "Mg 1.30 0.23 3.54", "O 2.14 2.10 3.92", "Mg 3.01 3.99 4.30", "O -0.43 0.80 4.64", "Mg 0.43 2.68 4.98", "O 1.29 4.57 5.35", "Mg 3.00 1.38 5.71", "O 3.86 3.26 6.06", "Mg 0.43 0.07 6.41", "O 1.29 1.96 6.77", "Mg 2.14 3.84 7.13", "O 3.86 0.65 7.48", "Mg -0.43 2.54 7.84", "O 0.43 4.42 8.19", "Mg 2.15 1.23 8.55", "O 3.00 3.12 8.90", "Mg -0.43 -0.07 9.26", "O 0.43 1.81 9.61", "Mg 1.29 3.70 9.96", "O 3.00 0.51 10.33", "Mg 3.86 2.39 10.69", "O -0.43 4.28 11.03", "Mg 1.29 1.09 11.37", "O 2.15 2.97 11.75", "Mg 3.85 -0.23 12.14", "O -0.42 1.67 12.45", "Mg 0.48 3.58 12.78", "O 2.10 0.37 13.15", "Mg 2.97 2.17 13.56", "O -1.23 4.11 13.88", "Mg 0.43 0.92 14.13", "O 1.37 2.85 14.65", "O -1.20 1.40 15.22", "Mg -0.36 3.16 15.34", "Mg 3.29 -0.50 15.45", "O -1.35 3.74 16.80", "Mg 3.10 1.85 17.09", "O 2.21 0.00 17.23", "Mg 0.33 3.39 17.96", "O -0.49 1.48 18.25", "Mg 3.83 -0.46 18.44", "O 2.06 2.71 18.80", "Mg 1.19 0.88 19.15", "O -0.50 4.08 19.60", "Mg -1.37 2.15 19.94", "O 2.91 0.27 20.25", "Mg 1.21 3.48 20.66", "O 0.35 1.60 21.01", "Mg -0.51 -0.28 21.34", "O 2.92 2.90 21.69", "Mg 2.05 1.01 22.05", "O 1.20 -0.87 22.42", "Mg -0.51 2.32 22.77", "O -1.37 0.43 23.12", "Mg 2.06 3.62 23.48", "O 1.20 1.74 23.83", "Mg 0.34 -0.15 24.18", "O -1.37 3.04 24.55", "Mg 2.92 1.16 24.89", "O 2.06 -0.73 25.25", "Mg 0.35 2.47 25.62", "O -0.51 0.58 25.97", "Mg -2.23 3.76 26.33", "O 2.05 1.87 26.66", "Mg 1.19 0.00 27.01", "O -0.50 3.21 27.42", "Mg -1.37 1.32 27.73", "O 2.91 -0.61 28.07", "Mg 1.21 2.60 28.51", "O 0.35 0.77 28.87", "Mg -0.57 -1.14 29.23", "O -2.25 2.00 29.41", "Mg 2.07 0.09 29.71", "O 0.19 3.47 30.44", "Mg -0.70 1.63 30.58", "O -1.39 -0.27 30.86"]}, "notes_on_the_results": {"doubts": ["Its faces are lower in a repeat twice as long, in which polar ones can be neutral, and the work is to those. "]}, "run_times": ["search for the boundary's low forms, on the learned potential NEP89 (in LAMMPS) and the learned potential PET-MAD, 2 runs: 400 to 436 s each on 16 vCPUs (AMD EPYC, Intel Xeon).", "r²SCAN relaxation of the bulk, in our DFT code (2 atoms): 5 s on 16 vCPUs (AMD EPYC).", "r²SCAN relaxation of one form of the boundary, with single points of it and of the perfect crystal, in our DFT code, 6 runs (84 to 168 atoms): 49 to 747 s each on 16 vCPUs (AMD EPYC, Intel Xeon).", "r²SCAN single points of the bicrystal and the perfect crystal, in our DFT code (86 atoms): 100 s on 16 vCPUs (Intel Xeon).", "search for the weakest cut, on the learned potential PET-MAD, 3 runs (86 to 344 atoms): 77 to 450 s each on 16 vCPUs (AMD EPYC, Intel Xeon).", "r²SCAN relaxation and single point of the cleaved cell, in our DFT code, 2 runs (86 atoms): 1,734 to 1,759 s each on 16 vCPUs (AMD EPYC).", "r²SCAN relaxation and single point of the cleaved cell, in our DFT code, 4 runs (40 to 344 atoms): 18 to 40 s each on one H100.", "HSE06 relaxation of the bulk, in our DFT code (2 atoms): 25 s on 16 vCPUs (AMD EPYC).", "HSE06 single points of the bicrystal and the perfect crystal, in our DFT code (86 atoms): 64 s on one H100.", "HSE06 single point of the cleaved cell, in our DFT code (172 atoms): 68 s on one H100.", "PBEsol relaxation of the bulk, in our DFT code (2 atoms): 5 s on 16 vCPUs (AMD EPYC).", "PBEsol single points of the bicrystal and the perfect crystal, in our DFT code (86 atoms): 11 s on one H100.", "PBEsol single point of the cleaved cell, in our DFT code (172 atoms): 12 s on one H100.", "r²SCAN single points of the bicrystal and the perfect crystal, in our DFT code, 2 runs (164 to 168 atoms): 14 to 16 s each on one H100.", "search for the perfect crystal's weakest flat cut, on the learned potential PET-MAD (40 atoms): 30 s on 8 vCPUs (AMD EPYC)."]}